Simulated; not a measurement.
{"formula": "Y2Si2O7", "space_group": "P2_1/m", "property": "lattice thermal conductivity", "of": {"temperature_K": 300}, "method": {"name": "the phonons' Boltzmann equation with three-phonon, four-phonon and isotope scattering, and wave-like tunnelling between branches, on forces from r²SCAN", "program": "The DFT code, phono3py 4.13 and FourPhonon 1.3, with our own scripts for the force constants", "known_error": "In our test of r²SCAN near 300 K on 44 crystals that are bonded in three dimensions, it lay typically 13% above single crystals' measured values and 50% above polycrystals', and one in ten was off by a factor of 2."}, "notes": ["The crystal is taken as perfectly ordered, and any mixing of its elements on one kind of site, as in a solid solution, would usually lower the conductivity, and greatly if their masses differ widely.", "The conductivity is a mean over directions, for the perfect lattice as it is at 0 K, whether or not that survives to this temperature.", "The force constants were fitted to the forces in 70 randomly displaced supercells, with Born charges found by perturbation theory with r²SCAN.", "The strongest bonds set the cubic forces' share, which says little of a loosely held atom.", "The carriers' medians are weighted by the heat that each mode carries, and that of the free path needn't be the product of the other two. These medians follow whichever modes still carry the heat, so more scattering can raise them.", "Branches are counted from the lowest at each wavevector.", "The phonons' mesh has 315 wavevectors, and a listed mode's share of the heat is that of all its equivalent wavevectors together. The modes nearest Γ also stand for the longer waves that the mesh misses, so their shares, and those of the lowest frequencies, depend on the mesh.", "Tunnelling between branches is in the conductivity, and is left out of the shares of the heat and of the medians. Tunnelling isn't calculated again for any figure in grains, with one isotope or without four-phonon scattering.", "The grains' walls are taken to scatter every phonon.", "Wavevectors q are in the reciprocal axes of the conventional cell.", "The remaining notes are on the crystal's structure and ground state.", "A real form can lie above another if it is made at high pressure or temperature. DFT can also misrank two forms, as r²SCAN puts rutile above anatase, and hcp Co above bcc.", "The gap in r²SCAN is typically 20 to 30% too narrow, by our tests."], "caution": "The crystal's structure or ground state is in some doubt; see the notes after the results.", "values": {"conductivity_W_per_m_K": 7.4, "conductivity_by_axis_W_per_m_K": {"a": 7.1, "b": 8.1, "c": 7.2}, "isotopically_pure_conductivity_W_per_m_K": 7.4, "conductivity_in_100_nm_grains_W_per_m_K": 4.6, "lattice_thermal_diffusivity_mm2_per_s": 3.4, "isochoric_heat_capacity_MJ_per_m3_K": 2.21, "heat_carriers": {"median_free_path_nm": 54, "median_speed_km_per_s": 3.6, "median_lifetime_ps": 12, "percent_of_heat_capacity_that_carries_half_the_heat": 0.68}, "frequency_below_which_heat_is_carried_cm-1": {"50%": 66, "90%": 165}, "percent_of_heat_by_frequency_cm-1": {"0 to 50": 36, "50 to 100": 41, "100 to 150": 12, "150 to 200": 4, "200 to 250": 2, "250 to 300": 1, "over 300": 4}, "percent_of_heat_by_branch": {"1": 33, "2": 25, "3": 21, "4": 4, "5": 2, "6": 2, "7 to 66": 14}, "modes_that_carry_the_most_heat": [{"branch": 1, "at": "q = (0, 0, 1/7)", "equivalent_wavevectors": 2, "frequency_cm-1": 25, "speed_km_per_s": 3.8, "lifetime_ps": 100, "percent_of_heat": 3.0}, {"branch": 3, "at": "q = (1/9, 0, 0)", "equivalent_wavevectors": 2, "frequency_cm-1": 47, "speed_km_per_s": 5.9, "lifetime_ps": 35, "percent_of_heat": 2.8}, {"branch": 3, "at": "q = (0, 0, 1/7)", "equivalent_wavevectors": 2, "frequency_cm-1": 46, "speed_km_per_s": 6.5, "lifetime_ps": 32, "percent_of_heat": 2.7}, {"branch": 1, "at": "q = (0, 1/5, 1/7)", "equivalent_wavevectors": 4, "frequency_cm-1": 44, "speed_km_per_s": 4.3, "lifetime_ps": 32, "percent_of_heat": 2.4}, {"branch": 3, "at": "q = (0, 1/5, 0)", "equivalent_wavevectors": 2, "frequency_cm-1": 59, "speed_km_per_s": 6.8, "lifetime_ps": 18, "percent_of_heat": 2.3}, {"branch": 3, "at": "q = (1/9, 0, −1/7)", "equivalent_wavevectors": 2, "frequency_cm-1": 57, "speed_km_per_s": 6.5, "lifetime_ps": 23, "percent_of_heat": 2.2}, {"branch": 1, "at": "q = (0, 1/5, 0)", "equivalent_wavevectors": 2, "frequency_cm-1": 32, "speed_km_per_s": 3.8, "lifetime_ps": 54, "percent_of_heat": 2.1}, {"branch": 1, "at": "q = (1/9, 0, 0)", "equivalent_wavevectors": 2, "frequency_cm-1": 30, "speed_km_per_s": 4.0, "lifetime_ps": 56, "percent_of_heat": 2.1}], "heat_capacity_weighted_anharmonic_linewidth_percent_of_frequency": 1.5, "cubic_forces_at_classical_thermal_displacements_percent_of_harmonic": 13, "four_phonon_percent_of_heat_carrying_phonons_scattering": 4, "tunnelling_percent_of_conductivity": 5}, "measured": ["Measured on Y2Si2O7 (C2/m): thermal conductivity 5.4 W/(m K) (295 K).", "Measured on Y2Si2O7 (C2/m): thermal conductivity 6.3 W/(m K) (polycrystal, 295 K, steady-state thermoreflectance)."], "structure": {"cell": {"a": 5.039, "b": 8.074, "c": 7.342, "beta": 108.82}, "sites": [["Y", "4f", 0.2296, 0.0079, 0.2521], ["Si", "2e", 0.1532, 0.25, 0.5732], ["Si", "2e", 0.7131, 0.25, 0.1326], ["O", "2e", 0.4279, 0.25, 0.1856], ["O", "2e", 0.9288, 0.25, 0.6872], ["O", "2e", 0.9897, 0.25, 0.3354], ["O", "4f", 0.2173, 0.5847, 0.9663], ["O", "4f", 0.3305, 0.0805, 0.5934]], "relaxed_in": "r²SCAN", "starting_structure": "a calculated one from the Materials Project"}, "ground_state": {"method": "r²SCAN", "program": "dft", "energy_above_hull_meV_per_atom": 6, "magnetic_order": "none"}, "notes_on_the_results": {"notes": ["The conductivity would be 4% higher without four-phonon scattering, and unchanged in the relaxation-time approximation.", "Our own correction for the longest sound waves, which phono3py's mesh samples poorly, gives 17% of the conductivity.", "A separate calculation of its harmonic spectrum, by frozen waves, found no imaginary mode at its own wavevectors.", "The remaining notes are on the crystal's structure and ground state.", "The crystal lies 6 meV per atom above another structure of this formula, a measured one (COD 2013549) in space group C2/m."]}, "run_times": {"this_property": ["Drawing of randomly displaced supercells: 2 s on 4 vCPUs (Intel Xeon).", "r²SCAN single point, 68 runs: from 7 s (66 atoms, 6 k-points) to 29 s (110 atoms, 2×2×2 k-mesh) on 16 vCPUs (AMD EPYC), summing to 14 min.", "r²SCAN single point, 6 runs (66 atoms, 4 k-points): 15 to 19 s each on 4 vCPUs (AMD EPYC), summing to 1.7 min.", "r²SCAN DFPT permittivity and Born charges with their ground state (22 atoms, 36 k-points, further k-points of its own for the field's response): 42 s on 4 vCPUs (Intel Xeon 6975P-C).", "phono3py and FourPhonon, phonon Boltzmann transport with three-phonon scattering and randomly sampled four-phonon processes, after a fit of force constants to given forces (22 atoms, 315 three-phonon q-points): 7.0 min on 16 vCPUs (Intel Xeon).", "Together these used 5.8 vCPU-hours."]}}